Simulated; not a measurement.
{"formula": "TiCo2B4", "space_group": "Immm", "property": "surface energy and work function", "of": {"face": "(1 0 1)", "termination": "half a plane of Ti, with B at 0.44 Å beneath it as cut"}, "method": {"name": "r²SCAN on a slab", "program": "dft", "known_error": "In our r²SCAN tests, work functions were 0.2 eV too low on average and up to 0.7 (37 faces of 16 crystals), and five elements' mean surface energies within 21% of measurement; compounds' are untested."}, "notes": ["The slab has no spin, so any moment that Co would take up at the face is left out.", "The surface stress is rough: in our test on one face of a metal, it went from 0.8 to 1.9 N/m with the mesh and the thickness.", "The cut leaves half of one plane on each side, and a face that ends in a whole plane can have very different values.", "The cut breaks 31.0 Ti–B (2.32 to 2.40 Å), 20.7 Co–B (2.18 Å), 10.3 B–B (1.77 Å), 10.3 Co–Co (2.66 Å), 10.3 Ti–Co (2.72 Å) and 5.2 Ti–Ti (2.99 Å) bonds per nm², for the two new faces together.", "The slab is bare and stoichiometric. A learned potential (PET-OMat) chose its cut and starting positions, from which r²SCAN relaxed it. A reconstruction may have been missed, and no other thickness was tried.", "The remaining notes are on the crystal's structure and ground state.", "r²SCAN puts the magnetic metals Cr, Fe and Co too low in energy beside many of their compounds, so one that has been made can seem unstable, most of all where that element is among its competing phases."], "structure": {"cell": {"a": 2.987, "b": 3.069, "c": 12.247}, "sites": [["Ti", "2a", 0, 0, 0], ["Co", "4j", 0.5, 0, 0.1857], ["B", "4i", 0, 0, 0.4267], ["B", "4j", 0.5, 0, 0.3497]], "relaxed_in": "r²SCAN", "starting_structure": "a calculated one from the Alexandria database", "slab": {"atoms": 56, "thickness_A": 11.6, "surface_cell": {"a": 3.07, "b": 12.61, "gamma": 90.0}}}, "values": {"surface_energy_J_per_m2": 3.56, "work_function_eV": 4.21, "tensile_surface_stress_averaged_over_directions_N_per_m": 0.7, "outer_atoms_move_out_from_slab_middle_A": {"Ti": -0.11}}, "ground_state": {"method": "r²SCAN", "program": "dft", "energy_above_hull_meV_per_atom": 60, "magnetic_order": "none"}, "notes_on_the_results": {"notes": ["Another cut of this face gives 3.59 J/m², as the mean of its two sides."]}, "run_times": {"this_property": ["The learned potential PET-OMat, first guess at the structure, which DFT may not use (7 atoms): 8 s on 4 vCPUs (Intel Xeon).", "The learned potential PET-OMat, screening and relaxations of candidate slabs, 4 runs (at most 112 atoms): from 42 s (1 face) to 2.2 min (13 faces) on 16 vCPUs, summing to 4.8 min.", "r²SCAN relaxation in a fixed cell, 5 runs (cell with vacuum): from 48 s (21 atoms, 156 k-points, 5 steps) to 96 s (56 atoms, 39 k-points, 5 steps) on 16 vCPUs (Intel Xeon), summing to 5.6 min.", "r²SCAN single point, 9 runs: from 19 s (14 atoms, 2,090 k-points) to 86 s (28 atoms, 171 k-points, cell with vacuum) on 16 vCPUs (Intel Xeon), summing to 6.7 min.", "r²SCAN single point (7 atoms, 3,762 k-points): 71 s on 4 vCPUs (Intel Xeon 6975P-C).", "Together these used 4.6 vCPU-hours.", "These runs were for 5 cuts of its faces together."]}}